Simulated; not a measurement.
{"subject": "Diffusion of one Mn adatom on Ru(0001) under 1.5% of biaxial compression", "series": ["Adatoms on Ru(0001) under 1.5% of biaxial compression, in which the adatom changes", "Mn adatoms on Ru(0001), under strain, in which the biaxial strain changes"], "substrate": "The cell has Ru₆₄ and one adatom, in 10.62 × 10.62 Å at 60°, and is 21.9 Å high. It was cut from the hcp crystal (a = 2.697 Å in r²SCAN+rVV10, and r²SCAN+rVV10's c/a of 1.577), with close-packed rows along x, and its lowest 32 atoms are held. The clean slab was relaxed in each semilocal method, also from one random shake, which found nothing lower by over 0.02 eV. No other reconstruction was tried, whatever the real face does.", "method": {"r²SCAN+rVV10": "Plane-wave PAW in the DFT code, with a cutoff of 510 eV (the middle of a smooth one), 3 × 3 k-points centred on Γ, Gaussian smearing of 0.15 eV extrapolated to zero, and a dipole correction. Spin is collinear, with a free moment. Each site and saddle is converged to 0.03 eV/Å on DFT's own forces, and each saddle's DFT curvature along its path is negative or nearly zero, unless a doubt says otherwise. Forces had an SCF tolerance of 1e-6 eV an atom, which is looser than the default. Each energy had the default, and the program's search for lower electronic states.", "PBEsol": "Converged in the same way at its own lattice constant (-0.2%), with a cutoff of 420 eV. Its points began at r²SCAN+rVV10's, and it had no search of its own for other sites or paths.", "RPBE": "Converged in the same way at its own lattice constant (+1.4%), with a cutoff of 420 eV. Its points began at r²SCAN+rVV10's, and it had no search of its own for other sites or paths.", "search": "The learned potential PET-OMat-S v1.0.0, corrected to this case's 12 r²SCAN+rVV10 points, proposed the structures. From 6 unlike places it found 2 sites and traced 2 paths between sites, and 4 exchanges with one surface atom, of which DFT followed the lowest if it came within about 0.6 eV of the hops. Every energy here is DFT's, but which sites a saddle joins, and the stability of each point in other directions, rest on that corrected potential. An exchange that DFT didn't follow can still end far below the adatom's lowest site.", "left_out": "The energies have no zero-point or thermal part, and no spin–orbit coupling. The cell is neutral, and the surface has no defects but those named."}, "known_errors": ["No measurement on a strained, capped, alloyed or partly covered metal was compared. Against 87 measured barriers on flat faces, mostly of metals, r²SCAN+rVV10's median error is 26% (0.08 eV), more often too high than too low, which misses our mark of 20%. Between cases that share an adatom or a substrate and differ by over 0.1 eV, it has the right order in 169 of 186 pairs, with a mean error of 47% of the mean difference. The measurements have errors too, and those of different laboratories sometimes differ severalfold. On the 67 that all three have, the median errors are 25% in r²SCAN+rVV10, 26% in PBEsol and 19% in RPBE.", "Against 26 measured adsorption energies of metal atoms, nearly all on metals, r²SCAN+rVV10's median error is 26% (0.53 eV; always guessing the measured median gives 15%), and it binds too strongly in 21. That misses our mark of 10%.", "A harder search from other starts, begun on another potential, was made for 24 random cases of this sort. It changed none of 31 barriers by over 0.03 eV, and 2 more had a value in only one of the searches. Rearranged structures are only met by chance, and it met one over 0.1 eV below the usual search's lowest in 1 of those cases. In one its lowest site was 1.6 eV (20%) higher.", "In 15 random cases on flat metals, two more layers with a finer k-mesh and more vacuum changed barriers by a mean of 0.01 eV (2% of their mean size) and at most 0.03 eV, and adsorption energies by a mean of 0.04 eV (1% or less of their mean size) and at most 0.14 eV. In 1 case the larger cell gave no barrier. In one more the two cells' lowest sites were unlike structures, 2.8 eV apart.", "In 11 random cases on flat metals, a wider cell changed barriers by a mean of 0.01 eV (3% of their mean size) and at most 0.07 eV, and adsorption energies by a mean of 0.04 eV (1% of their mean size) and at most 0.11 eV. In one more the two cells' lowest sites were unlike structures, 1.1 eV apart."], "meanings": "An adsorption energy is from the clean slab and the free atom, and is negative where the atom binds. A barrier for hopping is the highest saddle on the lowest route that was found from the adatom's lowest site to a copy of it, less that site's energy. A structure counts as rearranged, and not as a site, if an atom of the slab has left its place, or if the adatom lies over 2 Å below where it would touch the slab from above (by covalent radii).", "energies_eV": {"barrier for hopping, in the easiest direction": {"r²SCAN+rVV10": 0.134, "PBEsol": 0.183, "RPBE": 0.139}, "adsorption energy": {"r²SCAN+rVV10": -3.597, "PBEsol": -3.932, "RPBE": -3.017}}, "agreement_between_methods": ["The barrier for hopping spans 0.049 eV among these 3 methods, or 32% of their mean size.", "The adsorption energy spans 0.915 eV among these 3 methods, or 26% of their mean size.", "They agree on the sign of each energy that more than one of them gives."], "rates_per_second": {"about": "At 25, 100, 250 and 400 °C, for crossing one copy of that saddle from the site that its barrier counts from, by transition-state theory with no tunnelling or recrossing. Every method takes r²SCAN+rVV10's prefactors, which treat the adatom alone, on a held slab, as a quantum harmonic oscillator. The prefactors haven't been checked against measurements, and an error of 0.1 eV in a barrier changes a rate 49-fold at 25 °C and 5.6-fold at 400 °C.", "hopping, in the easiest direction": {"prefactor": "2.1e12, 2.1e12, 2.1e12, 2.1e12 (from vibrations of 2.6, 2.6 and 5.9 THz at the site, and 3.0 and 6.0 THz across the saddle)", "note": "The barrier is under 3 kT from 250 °C in r²SCAN+rVV10, and from 400 °C in RPBE. The motion is then no longer by separate hops, and the rate is only a scale.", "r²SCAN+rVV10": "1.1e10, 3.3e10, 1.1e11, 2.1e11", "PBEsol": "1.7e9, 7.1e9, 3.6e10, 9.0e10", "RPBE": "9.4e9, 2.8e10, 9.7e10, 1.9e11", "fastest_over_slowest": "6.7, 4.6, 3, 2.3"}}, "routes_in_r²SCAN+rVV10": {"barrier for hopping, in the easiest direction": "Routes of this height span the whole plane. On the corrected potential one of them has 2 moves, of 1.5 and 1.5 Å, and advances by (-2.7, 0.0) Å."}, "sites_and_saddles_in_r²SCAN+rVV10": {"lowest site": {"place": "an hcp hollow (above an atom of the second layer)", "nearest_neighbours_A": "3 Ru at 2.54", "height_over_the_clean_slab's_outermost_atom_A": 2.0, "most_displaced_atom_of_the_slab": "Ru, by 0.06 Å", "adatom's_Bader_charge_e": 0.61, "adatom's_Hirshfeld_moment_muB": 4.43, "cell's_moment_muB": 3.7, "change_in_the_work_function_eV": -0.72, "atoms_around_the_adatom_A": "Mn 0.00 0.00 0.00; Ru 0.00 1.59 -1.98; Ru -1.38 -0.80 -1.98; Ru 1.38 -0.80 -1.98; Ru -2.66 1.53 -1.99; Ru 2.66 1.53 -1.99; Ru 0.00 -3.07 -1.99; Ru 0.00 0.00 -4.07"}, "saddle of the hop": {"energy_over_the_lowest_site_eV": 0.134, "place": "0.2 Å from a bridge", "nearest_neighbours_A": "2 Ru at 2.48, 1 Ru at 2.93", "height_over_the_clean_slab's_outermost_atom_A": 2.06, "most_displaced_atom_of_the_slab": "Ru, by 0.06 Å", "adatom's_Bader_charge_e": 0.62, "adatom's_Hirshfeld_moment_muB": 4.54, "cell's_moment_muB": 3.99, "change_in_the_work_function_eV": -0.78, "adatom's_rough_share_of_the_motion_along_the_path": 0.99, "atoms_around_the_adatom_A": "Mn 0.00 0.00 0.00; Ru -0.85 1.11 -2.05; Ru 0.53 -1.29 -2.05; Ru 1.83 1.06 -2.03; Ru -2.15 -1.24 -2.03; Ru 0.50 3.36 -2.06; Ru 3.16 -1.24 -2.06; Ru -0.83 -3.55 -2.06; Ru -3.49 1.06 -2.06"}, "other site 1": {"energy_over_the_lowest_site_eV": 0.108, "place": "an fcc hollow (above no atom of the second layer)", "nearest_neighbours_A": "3 Ru at 2.57", "height_over_the_clean_slab's_outermost_atom_A": 2.05, "most_displaced_atom_of_the_slab": "Ru, by 0.04 Å", "adatom's_Bader_charge_e": 0.62, "adatom's_Hirshfeld_moment_muB": 4.53, "cell's_moment_muB": 3.91, "change_in_the_work_function_eV": -0.77, "atoms_around_the_adatom_A": "Mn 0.00 0.00 0.00; Ru -1.36 0.78 -2.03; Ru 1.36 0.78 -2.03; Ru 0.00 -1.58 -2.03; Ru 0.00 3.06 -2.04; Ru -2.65 -1.53 -2.04; Ru 2.65 -1.53 -2.04"}}, "clean_surface": {"work_function_eV": {"r²SCAN+rVV10": 5.23, "PBEsol": 5.25, "RPBE": 4.91}, "top_layer's_d_band_centre_from_the_Fermi_level_eV": {"r²SCAN+rVV10": {"Ru": -1.63}}}, "free_atom": {"moment_muB": {"r²SCAN+rVV10": 5.0, "PBEsol": 5.0, "RPBE": 5.0}}, "run_times": ["r²SCAN+rVV10 relaxation of a bulk metal in the DFT code (2 atoms): 12 s on 8 vCPUs (AMD EPYC).", "r²SCAN+rVV10 relaxation of a clean slab (64 atoms): 849 s on 16 vCPUs (AMD EPYC).", "search for sites and paths on the learned potential PET-OMat-S v1.0.0 (65 atoms): 111 s on 8 vCPUs (AMD EPYC).", "r²SCAN+rVV10 single points that steer the search in the DFT code, 3 runs (65 atoms): 231 to 938 s each on 16 vCPUs (Intel Xeon).", "search for sites and paths on the learned potential PET-OMat-S v1.0.0, corrected to the DFT points so far, 3 runs (65 atoms): 86 to 239 s each on 8 vCPUs (AMD EPYC).", "r²SCAN+rVV10 points that settle a minimum, and its search for lower states, in the DFT code, 2 runs (65 atoms): 575 to 759 s each on 16 vCPUs (AMD EPYC, Intel Xeon).", "r²SCAN+rVV10 points that settle a saddle, and its search for lower states, in the DFT code (65 atoms): 1,656 s on 16 vCPUs (Intel Xeon).", "r²SCAN+rVV10 single point of a clean slab, with the search for lower states, in the DFT code (64 atoms): 1,737 s on 16 vCPUs (Intel Xeon 6975P-C).", "r²SCAN+rVV10 states of a free atom in the DFT code (1 atoms): 39 s on 8 vCPUs (AMD EPYC).", "r²SCAN+rVV10 single points for the adatom's vibrations in the DFT code, 2 runs (65 atoms): 900 to 1,637 s each on 16 vCPUs (AMD EPYC 9755, Intel Xeon).", "PBEsol relaxation of a bulk metal in the DFT code (2 atoms): 8 s on 8 vCPUs (AMD EPYC).", "PBEsol relaxation of a clean slab, 2 runs (64 atoms): 26 to 295 s each on 16 vCPUs (AMD EPYC).", "PBEsol single point of a clean slab, with the search for lower states, in the DFT code (64 atoms): 287 s on 16 vCPUs (AMD EPYC).", "PBEsol states of a free atom in the DFT code (1 atoms): 10 s on 8 vCPUs (AMD EPYC).", "PBEsol points that settle a minimum, and its search for lower states, in the DFT code, 2 runs (65 atoms): 305 to 368 s each on 16 vCPUs (Intel Xeon).", "PBEsol points that settle a saddle, and its search for lower states, in the DFT code (65 atoms): 403 s on 16 vCPUs (Intel Xeon).", "RPBE relaxation of a bulk metal in the DFT code (2 atoms): 8 s on 8 vCPUs (AMD EPYC).", "RPBE relaxation of a clean slab, 2 runs (64 atoms): 19 to 280 s each on 16 vCPUs (AMD EPYC).", "RPBE single point of a clean slab, with the search for lower states, in the DFT code (64 atoms): 216 s on 16 vCPUs (AMD EPYC).", "RPBE states of a free atom in the DFT code (1 atoms): 13 s on 8 vCPUs (AMD EPYC).", "RPBE points that settle a minimum, and its search for lower states, in the DFT code, 2 runs (65 atoms): 237 to 252 s each on 16 vCPUs (AMD EPYC).", "RPBE points that settle a saddle, and its search for lower states, in the DFT code (65 atoms): 480 s on 16 vCPUs (Intel Xeon)."]}